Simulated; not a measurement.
{"formula": "Ag5Se2F", "space_group": "Cm", "property": "optical response and colour of a metal", "method": {"name": "r²SCAN", "program": "dft", "known_error": "In our tests on 21 metals, its reflectance near 633 nm missed the measured one by 4 percentage points in the median, but by 19 to 28 in copper, TiN and AuAl₂, and in an earlier test by 38 in VN."}, "notes": ["The spectrum is that of independent particles, without local fields or spin–orbit coupling. The free electrons' damping isn't calculated, but taken as 0.1 eV. The transitions between bands are smeared by 0.1 eV, and their lifetimes, which would smooth peaks and dips, are left out.", "A reflectance is a flat surface's at normal incidence, and the colour is that of its mirror reflection in daylight. They and ε are means over polarisations. The film is free-standing and has that mean ε, and the sunlight is AM1.5G. The sphere is far smaller than the wavelength, and a value for a range is a mean over photon energy.", "r²SCAN puts the filled d bands of Ag too high, so any transitions from them begin too low, in a true metal by some tenths of an eV.", "The remaining notes are on the crystal's structure and ground state.", "r²SCAN puts Cu's and Ag's filled d levels too high, so such a compound's gap is typically 0.6 to 1.1 eV too narrow, and can close."], "caution": "Some of these results are doubtful; see the notes after them.", "structure": {"cell": {"a": 8.985, "b": 8.974, "c": 3.971, "beta": 109.67}, "sites": [["Ag", "2a", 0, 0, 0], ["Ag", "2a", 0.3171, 0, 0.508], ["Ag", "2a", 0.6579, 0, 0.7696], ["Ag", "4b", 0.4721, 0.1903, 0.1534], ["Se", "4b", 0.1677, 0.2108, 0.7852], ["F", "2a", 0.8425, 0, 0.3631]], "relaxed_in": "r²SCAN", "starting_structure": "a calculated one from the Alexandria database"}, "values": {"unscreened_plasma_energy_of_free_electrons_eV": null, "polarisation_of_plasmon_and_onset": "none, as they are those of the mean ε", "lowest_plasmon_eV": null, "interband_onset_eV": null, "reflectance_percent": {"450 nm": 31, "550 nm": 33, "633 nm": 34, "650 nm": 34}, "permittivity_at_633_nm": {"ε1": 8.0, "ε2": 8.6}, "interband_ε2": {"0.5 eV": 5.2, "0.75 eV": 5.6, "1 eV": 11, "1.25 eV": 9.9, "1.5 eV": 8.4, "2 eV": 8.7, "3 eV": 8.4, "5 eV": 6.2}, "colour_CIELAB": {"L*": 64, "a*": 1, "b*": 3, "C*": 3}, "sunlight_absorbed_by_an_opaque_piece_percent": 66, "daylight_through_a_10_nm_film_percent": 45, "width_of_hyperbolic_range_eV": 0.0, "absorption_of_a_small_sphere_in_water_um2_per_um3": {"400 to 700 nm": 12, "700 to 1350 nm": 5.4}, "mean_interband_ε2_from_800_to_2500_nm": 8.3}, "ground_state": {"method": "r²SCAN", "program": "dft", "energy_above_hull_meV_per_atom": 56, "magnetic_order": "none"}, "notes_on_the_results": {"notes": ["In this method it is a semimetal, whose few free carriers depend on how the Fermi level is smeared. Their plasma energy comes out about 1.3 eV (1.6 at 5° from c, 1.2 along b and 1.0 nearly perpendicular to the bc plane), which is too rough to count as a value, and the plasmon gets none either.", "Up to 8 eV, the mean ε₂ of the transitions between bands has local peaks of 12 at 1.1 eV and 8.7 at 3.7 eV. It is already over 1 at 0.3 eV, the lowest energy that is looked at, so no onset is given.", "At 633 nm, depending on the polarisation, the reflectance runs from 29 to 37%, a contrast of 8 points.", "The absorption of a small sphere of it in water has no strong, clear peak between 0.5 and 5 eV, but rises to 54 μm² per μm³ by 5 eV. The sphere's plasmon needs ε₁ near −3.5 and a small ε₂.", "From 6.53 eV to 7.84 eV, ε₁ is negative for one polarisation and positive for another, and that is the widest of several such stretches. But to count as hyperbolic it has to be larger in size than ε₂ in both, and no such range is 0.05 eV wide. Within that stretch it comes nearest at 6.80 eV, where ε is −0.35 + 4.6i at 34° from a and 0.64 + 3.6i at 14° from c."]}, "run_times": {"this_property": ["r²SCAN single point with independent-particle optics (8 atoms, 432 k-points, 216-point k-mesh for the optics, 113 bands, k·p interpolation between the k-points): 2.0 min on 4 vCPUs (AMD EPYC)."]}}